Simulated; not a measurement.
{"formula": "SmTe", "space_group": "Fm-3m", "property": "the elastic constants, and the bulk, shear and Young's moduli", "method": {"name": "small strains, starting from the crystal as relaxed in PBE+U (U = 5 eV on Sm)", "program": "our DFT code", "run_in": "PBE+U", "as_run": ["Our DFT code strained the relaxed crystal, in PBE+U."], "in_general": "The cell is strained slightly along each independent direction, its atoms are relaxed, and the elastic constants are read from the stresses, in the ground state's own method and magnetic order. The moduli are Hill's means for a dense polycrystal at 0 K. They say how a perfect crystal gives at first, and nothing of when it yields or breaks. Our DFT code, VASP or ABINIT gives the forces and stresses, and our own scripts fit the constants to them. Outside our DFT code they also relax the atoms, and they correct VASP's stress for its cutoff.", "caveats": ["Its ground states have the 4f electrons of Sm in the valence, without multiplets, so a moment is a spin moment alone. The real Sm²⁺ ion has no moment in its ground state, since its orbital moment cancels its spin. So the magnetic order here isn't real, though in our tests with r²SCAN+U it moved the gap by 0.5 eV."]}, "notes": ["Our DFT code strained the relaxed crystal, in PBE+U."], "values": {"bulk_modulus_in_GPa": 33, "shear_modulus_in_GPa": 22, "Young's_modulus_in_GPa": 54}, "structure": {"cell": {"a": 6.65}, "sites": [["Sm", "4a", 0, 0, 0], ["Te", "4b", 0.5, 0.5, 0.5]], "relaxed_in": "PBE+U (U = 5 eV on Sm)", "starting_structure": "a measured one from the Crystallography Open Database"}, "notes_on_the_results": {"notes": ["Elastic constants in GPa (atoms relaxed under strains of about 1%): C₁₁ = 81.5, C₁₂ = 8.2, C₄₄ = 15.2.", "A polycrystal, by Hill's mean: bulk modulus 32.6 GPa, shear modulus 21.8 GPa, Young's modulus 53.6 GPa, Poisson's ratio 0.23."]}, "run_times": {"this_calculation": ["Our DFT code, PBE+U relaxation in a fixed cell for the elastic constants, 2 runs (2 atoms, 18×18×18 k-mesh, spin-polarised, 1 step): 28 to 47 s each on 16 vCPUs.", "Our DFT code, PBE+U relaxation in a fixed cell for the elastic constants (2 atoms, 18×18×18 k-mesh, spin-polarised, 1 step): 23 s on 4 vCPUs (AMD EPYC).", "Together these used 22 vCPU-minutes."]}}